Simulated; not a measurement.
{"formula": "Ag3Sc3TiS8", "space_group": "R-3m", "property": "electric field gradients and quadrupole couplings", "method": {"name": "r²SCAN", "program": "dft", "known_error": "In our tests on 74 crystals, 83 quadrupole couplings of various elements lay typically 10% from the measured ones, and within 25% four times in five, though small ones can be far off."}, "notes": ["The gradients are for atoms at rest. Vzz is the tensor's principal value of largest size. A coupling is the size of eQVzz/h, for the isotope's tabulated quadrupole moment Q (Stone, IAEA, INDC(NDS)-0833, 2021). A site's number counts its element's sites in the structure's order.", "The remaining notes are on the crystal's structure and ground state.", "r²SCAN puts Cu's and Ag's filled d levels too high, so such a compound's gap is typically 0.6 to 1.1 eV too narrow, and can close."], "structure": {"cell": {"a": 7.387, "c": 19.266}, "sites": [["Ag", "9d", 0.5, 0, 0.5], ["Sc", "9e", 0.5, 0, 0], ["Ti", "3a", 0, 0, 0], ["S", "6c", 0, 0, 0.258], ["S", "18h", 0.1595, 0.8405, 0.0722]], "relaxed_in": "r²SCAN", "starting_structure": "a calculated one from the Alexandria database"}, "values": {"sites": {"Ag": {"Vzz_1e21_V_per_m2": -2.94, "asymmetry": 0.29}, "Sc": {"Vzz_1e21_V_per_m2": 0.42, "asymmetry": 0.55, "Vzz_axis": "at 80° to its shortest bond (to S)", "isotope": "45Sc", "quadrupole_coupling_size_MHz": 2.24, "highest_NQR_line_MHz": 0.464}, "Ti": {"Vzz_1e21_V_per_m2": -0.25, "asymmetry": 0.0, "isotope": "49Ti", "quadrupole_coupling_size_MHz": 1.51, "highest_NQR_line_MHz": 0.324}, "S1": {"Vzz_1e21_V_per_m2": 1.6, "asymmetry": 0.0, "isotope": "33S", "quadrupole_coupling_size_MHz": 2.68, "highest_NQR_line_MHz": 1.34}, "S2": {"Vzz_1e21_V_per_m2": -0.77, "asymmetry": 0.76, "isotope": "33S", "quadrupole_coupling_size_MHz": 1.29, "highest_NQR_line_MHz": 0.707}}}, "ground_state": {"method": "r²SCAN", "program": "dft", "energy_above_hull_meV_per_atom": 42, "magnetic_order": "none"}, "run_times": {"this_property": ["r²SCAN single point with electric field gradients (15 atoms, 5×5×5 k-mesh): 11 s on 4 vCPUs (AMD EPYC)."]}}